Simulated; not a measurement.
{"formula": "SrGeN2", "space_group": "C2/c", "property": "band gap", "method": {"name": "HSE06, without phonons or spin–orbit coupling, but for the values that name the coupling", "program": "dft", "known_error": "In our tests on 150 semiconductors to which it gave 1 to 4 eV, HSE06 missed the measured gap by 0.3 eV on average, and was up to about 1 eV too narrow in ionic ones."}, "notes": ["HSE06's band edges were sought on its k-mesh, at points where the ground state's bands lie at or near their edges, and where its own levels pointed to a narrower gap. So a place that symmetry doesn't fix is usually taken from those bands, and is only rough.", "Coordinates of k are in the reciprocal axes of the conventional cell."], "caution": "The crystal's structure or ground state is in some doubt; see the notes after the results.", "structure": {"cell": {"a": 8.771, "b": 8.771, "c": 11.951, "beta": 100.59}, "sites": [["Sr", "8f", 0.0338, 0.1877, 0.3852], ["Sr", "8f", 0.2149, 0.4383, 0.1084], ["Ge", "8f", 0.1009, 0.1883, 0.6584], ["Ge", "8f", 0.1466, 0.4359, 0.8416], ["N", "4e", 0, 0.4404, 0.25], ["N", "4e", 0, 0.9353, 0.25], ["N", "8f", 0.0458, 0.3121, 0.9361], ["N", "8f", 0.2046, 0.0627, 0.5689], ["N", "8f", 0.2476, 0.3119, 0.7504]], "relaxed_in": "r²SCAN", "starting_structure": "a calculated one from the Alexandria database"}, "values": {"band_gap_eV": 3.64, "gap_type": "indirect, but nearly direct", "valence_top_at": "near k = (0.33, 0.33, 0)", "conduction_bottom_at": "Γ", "least_direct_gap_eV": 3.67, "least_direct_gap_at": "Γ", "band_gap_with_spin_orbit_eV": 3.63}, "ground_state": {"method": "r²SCAN", "program": "dft", "energy_above_hull_meV_per_atom": 0, "band_gap_eV": 2.87, "magnetic_order": "none"}, "notes_on_the_results": {"notes": ["The gap with spin–orbit coupling is HSE06's, less the 0.01 eV that the coupling takes from the gap in r²SCAN on this structure.", "The remaining notes are on the crystal's structure and ground state.", "Learned potentials relaxed some other structures of this formula and put them higher, and DFT didn't calculate them, so one may still be lower."]}, "run_times": {"this_property": ["HSE06 single point with band energies (32 atoms, 30 k-points, bands at 5 k-points): 50 s on 16 vCPUs (AMD EPYC).", "r²SCAN+SOC single point with band energies (32 atoms, 24 k-points, with a search for the band edges over many further k-points): 67 s on 16 vCPUs (Intel Xeon).", "Together these used 31 vCPU-minutes.", "Of these, the runs added for a study of the band edges with spin–orbit coupling (methods run: r²SCAN+SOC) used 18 vCPU-minutes.", "A calculation may also rest on runs that weren't added for it."]}}